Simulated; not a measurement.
{"formula": "BaAlV2O8", "space_group": "P-3m1", "property": "magnetic ground state among collinear orders", "method": {"name": "r²SCAN", "program": "dft", "known_error": "On oxides and halides that come out as metals without a U in our tests, it told rightly whether a magnet has a net moment or is an antiferromagnet in 25 of 44, and gave moments to 32 of 38 that have no magnetic order. Its competing phases and elements may have used any of our builds. Put on one zero, their energies agreed within 0.13 meV per atom in nine of ten, but about one magnetic run in fifty ended in another state."}, "notes": ["The moments are spins alone, and a site's is that within a sphere whose radius is about 0.4 of its atom's shortest bond.", "A label such as O1 counts that element's sites, in the structure's order.", "r²SCAN can give a metal moments that are too large, or that the real one lacks, and can choose the wrong order."], "caution": "Some of these results are doubtful; see the notes after them.", "values": {"magnetic_order": "ferromagnetic", "kind_of_order_is_decided_in_this_method": false, "net_moment_μB_per_formula_unit": 1.0, "magnetisation_T": 0.065, "site_moments_μB": {"V": -0.06, "O1": 0.08, "O2": 0.14}, "spin_polarisation_at_fermi_level_percent": -99, "whole_band_gap_of_the_insulating_spin_eV": 4.09, "list_of_orders": [{"order": "parallel spins", "energy_meV_per_magnetic_atom": 0}, {"order": "no moments", "energy_meV_per_magnetic_atom": 5.9}]}, "structure": {"cell": {"a": 5.41, "c": 7.103}, "sites": [["Ba", "1a", 0, 0, 0], ["Al", "1b", 0, 0, 0.5], ["V", "2d", "1/3", "2/3", 0.2674], ["O", "2d", "1/3", "2/3", 0.0333], ["O", "6i", 0.1588, 0.8412, 0.3407]], "relaxed_in": "r²SCAN", "starting_structure": "a calculated one from the Alexandria database"}, "ground_state": {"method": "r²SCAN", "program": "dft", "energy_above_hull_meV_per_atom": 92}, "notes_on_the_results": {"notes": ["By their coarse meshes of k-points, the list's energies can be several meV off.", "The polarisation is averaged over about 0.1 eV, and is negative since it favours the minority spin.", "The magnetic order is undecided, since a rougher run with opposed spins, which are slight within the atomic spheres, ended near or below parallel spins and wasn't followed up. The values are for the lowest of the other states.", "No state is clearly lower than this one, of those found from seven collinear starts. The list's distances and energies, per O, are from rougher runs with fewer k-points, on the structure relaxed from parallel spins. With the two compared states relaxed and with the full k-points, the best other state lies 5.2 meV per O higher. One rougher run, whose opposed spins are slight within the atomic spheres, ended 0.8 meV per O above parallel spins, and isn't counted among the other states. So parallel spins may lead by less or not at all.", "The ground state's Fermi level lies about 0.5 eV below a gap of about 3.4 eV, with 1 hole between them for every 12 atoms. It is a half-metal, with its gap in the majority spin. The crystal's carriers and moments are those of holes in its anions' p bands. A functional without exact exchange spreads such holes too far, and so can a hybrid on the same symmetric structure. A real crystal would probably trap them, on single anions or in bonds between two, and not be a magnetic metal."]}}